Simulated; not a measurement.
{"formula": "SnV2O7", "space_group": "Pa-3", "property": "orbital make-up of the electronic states", "method": {"name": "r²SCAN, with Löwdin's projections of the states", "program": "our DFT code", "known_error": "In our tests on 61 crystals, our DFT code and VASP agreed within 0.05 eV on a centre and 1 point on a share nine times in ten, but another choice of orbitals often changes a share by 10 to 60% of itself, and typically moves a centre by 0.1 eV, or by 0.3 for an early metal's d and 0.7 for a metal's p."}, "notes": ["Our DFT code projects the states on free atoms' orbitals, made orthogonal by Löwdin's method, and our own script averages over energy, so counts and shares are approximate.", "A shell's centre is the mean energy of the middle 80% of its filled states, over all its element's atoms, and its marks are the means around their 10% and 90% points. Its count includes its share of the bonds, so a formally empty shell has one too.", "What a shell has below the lowest energy that is counted, as in the 2s bands of N, O and F, is left out, so its count can be short.", "Energies are from the valence-band top, and states are counted down to −12 eV, or −17 for Sn 5s. A shell may have gaps between its marks, so its centre is a mean and needn't be a level. Weight in a distant band can pull a mark far out, and the centre too.", "The shares of the highest filled and the lowest empty state are means over any states that are degenerate with them. Those within 0.3 eV can differ, since a flatter band nearby can outweigh that state.", "The rest of the states lies in shells that aren't named, such as most elements' outer s, or in no orbital, as between the atoms. Most metals' empty p shells aren't projected on, so their neighbours' counts and shares take in part of that weight.", "These states are calculated without spin–orbit coupling, which would split Sn 5p.", "The remaining notes are on the crystal's structure and ground state.", "In our tests on thirteen oxides of pentavalent V, the gap in r²SCAN was from 13% narrower than the measured one to 30% wider, and more often wider."], "values": {"filled_shells": {"Sn 5s": {"electrons_per_atom": 0.5, "centre_eV": -6.51, "lower_mark_eV": -6.5, "upper_mark_eV": -6.4}, "Sn 5p": {"electrons_per_atom": 0.8, "centre_eV": -4.19, "lower_mark_eV": -4.5, "upper_mark_eV": -2.3}, "V 3d": {"electrons_per_atom": 2.9, "centre_eV": -3.12, "lower_mark_eV": -4.5, "upper_mark_eV": -1.9}, "O 2p": {"electrons_per_atom": 4.8, "centre_eV": -2.02, "lower_mark_eV": -4.4, "upper_mark_eV": -0.3}}, "shares_within_0.3_eV_of_the_valence_band_top_percent": {"O 2p": 97, "V 3d": 1, "the rest": 1}, "shares_within_0.3_eV_of_the_conduction_band_bottom_percent": {"V 3d": 68, "O 2p": 17, "Sn 5s": 6, "the rest": 8}, "shares_of_the_highest_filled_state_percent": {"O 2p": 98, "V 3d": 1, "the rest": 1}, "shares_of_the_lowest_empty_state_percent": {"V 3d": 68, "O 2p": 13, "Sn 5s": 9, "the rest": 10}}, "structure": {"cell": {"a": 8.77}, "sites": [["Sn", "4a", 0, 0, 0], ["V", "8c", 0.3839, 0.3839, 0.3839], ["O", "4b", 0.5, 0.5, 0.5], ["O", "24d", 0.0616, 0.7011, 0.4033]], "relaxed_in": "r²SCAN", "starting_structure": "a calculated one from the Materials Project"}, "ground_state": {"method": "r²SCAN", "program": "our DFT code", "energy_above_hull_meV_per_atom": 0, "magnetic_order": "none"}, "run_times": {"this_property": ["Our DFT code, r²SCAN single point with density of states (40 atoms, 3×3×3 k-mesh, 7×7×7 k-mesh for the density of states): 34 s on 16 vCPUs (AMD EPYC)."]}}